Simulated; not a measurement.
{"formula": "C10H8Br2Cl2CuN2", "space_group": "P2_1/c", "property": "orbital make-up of the electronic states", "method": {"name": "r²SCAN+rVV10, with Löwdin's projections of the states", "program": "our DFT code", "known_error": "In our tests on 61 crystals, our DFT code and VASP agreed within 0.05 eV on a centre and 1 point on a share nine times in ten, but another choice of orbitals often changes a share by 10 to 60% of itself, and typically moves a centre by 0.1 eV, or by 0.3 for an early metal's d and 0.7 for a metal's p."}, "notes": ["Our DFT code projects the states on free atoms' orbitals, made orthogonal by Löwdin's method, and our own script averages over energy, so counts and shares are approximate.", "A shell's centre is the mean energy of the middle 80% of its filled states, over all its element's atoms, and its marks are the means around their 10% and 90% points. Its count includes its share of the bonds, so a formally empty shell has one too.", "Energies are from the valence-band top, and states are counted down to −12 eV. A shell may have gaps between its marks, so its centre is a mean and needn't be a level. Weight in a distant band can pull a mark far out, and the centre too.", "The shares of the highest filled and the lowest empty state are means over any states that are degenerate with them. Those within 0.3 eV can differ, since a flatter band nearby can outweigh that state.", "The rest of the states lies in shells that aren't named, such as most elements' outer s, or in no orbital, as between the atoms. Most metals' empty p shells aren't projected on, so their neighbours' counts and shares take in part of that weight.", "These states are calculated without spin–orbit coupling, which would split Br 4p.", "The remaining notes are on the crystal's structure and ground state.", "Without a U, the gap in r²SCAN+rVV10 of a compound with moments on an open d shell can be several times too narrow.", "r²SCAN+rVV10 can choose the wrong magnetic order, or give one to a crystal that really has none."], "caution": "Some of these results are doubtful; see the notes after them.", "values": {"filled_shells": {"N 2p": {"electrons_per_atom": 3.6, "centre_eV": -5.87, "lower_mark_eV": -11.1, "upper_mark_eV": -2.2}, "H 1s": {"electrons_per_atom": 0.7, "centre_eV": -6.56, "lower_mark_eV": -10.7, "upper_mark_eV": -3.9}, "Cu 3d": {"electrons_per_atom": 9.3, "centre_eV": -2.46, "lower_mark_eV": -4.2, "upper_mark_eV": -1.0}, "C 2p": {"electrons_per_atom": 2.8, "centre_eV": -5.68, "lower_mark_eV": -10.4, "upper_mark_eV": -2.1}, "Br 4p": {"electrons_per_atom": 4.9, "centre_eV": -3.0, "lower_mark_eV": -6.3, "upper_mark_eV": -1.4}, "Cl 3p": {"electrons_per_atom": 5.6, "centre_eV": -1.67, "lower_mark_eV": -3.6, "upper_mark_eV": -0.8}}, "shares_within_0.3_eV_of_the_valence_band_top_percent": {"Cl 3p": 41, "Cu 3d": 28, "N 2p": 17, "C 2p": 3, "Br 4p": 2, "H 1s": 1, "the rest": 7}, "shares_within_0.3_eV_of_the_conduction_band_bottom_percent": {"Cu 3d": 51, "Cl 3p": 26, "N 2p": 12, "C 2p": 2, "Br 4p": 2, "H 1s": 1, "the rest": 7}, "shares_of_the_highest_filled_state_percent": {"Cl 3p": 42, "Cu 3d": 28, "N 2p": 17, "C 2p": 3, "Br 4p": 2, "H 1s": 1, "the rest": 7}, "shares_of_the_lowest_empty_state_percent": {"Cu 3d": 51, "Cl 3p": 24, "N 2p": 11, "C 2p": 3, "Br 4p": 2, "H 1s": 2, "the rest": 8}, "other_spins_edge_below_the_valence_band_top_eV": 0.71, "other_spins_edge_above_the_conduction_band_bottom_eV": 1.38, "top_and_bottom_have_opposite_spins": true}, "structure": {"cell": {"a": 8.456, "b": 6.314, "c": 14.213, "beta": 118.65}, "sites": [["N", "4e", 0.2651, 0.0008, 0.0694], ["H", "4e", 0.2176, 0.5018, 0.2951], ["H", "4e", 0.28, 0.7121, 0.1404], ["H", "4e", 0.3809, 0.1994, 0.2684], ["H", "4e", 0.3937, 0.6953, 0.91], ["Cu", "2a", 0, 0, 0], ["C", "4e", 0.353, 0.162, 0.0556], ["C", "4e", 0.3635, 0.502, 0.3324], ["C", "4e", 0.3592, 0.6617, 0.6321], ["C", "4e", 0.4548, 0.1671, 0.8177], ["C", "4e", 0.4605, 0.6711, 0.3966], ["Br", "4e", 0.2081, 0.116, 0.4666], ["Cl", "4e", 0.0122, 0.1723, 0.1432]], "relaxed_in": "r²SCAN+rVV10", "starting_structure": "a measured one from the Crystallography Open Database"}, "ground_state": {"method": "r²SCAN+rVV10", "program": "our DFT code", "energy_above_hull_meV_per_atom": 306, "magnetic_order": "ferromagnetic", "kind_of_order_is_decided_in_this_method": false}, "notes_on_the_results": {"notes": ["What a shell has below the lowest energy that is counted, as in the 2s bands of N, O and F, is left out, so its count can be short. That limit may run through a band here, so the marks and centres of N 2p, H 1s and C 2p may depend on it.", "The remaining notes are on the crystal's structure and ground state.", "The magnetic order is undecided, since the lowest states are too close to rank with confidence."]}, "run_times": {"this_property": ["Our DFT code, r²SCAN+rVV10 single point with density of states (50 atoms, 36 k-points, 315-point k-mesh for the density of states, spin-polarised): 4.8 min on 16 vCPUs (Intel Xeon)."]}}